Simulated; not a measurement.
{"what": "Modifying a surface, as before an etch: OH replaced by Cl, on α-cristobalite SiO₂(101) with 4.9 single silanols per nm²", "coverage": "6 exchanges in the cell, which is 3.7 per nm², or 3/2 for each (1×1) cell of the unreconstructed face", "series": "The coverage changes, through 1, 2, 4, 6 and 8 in the cell.", "method": "Plane-wave PAW DFT in our DFT code, with a smooth cutoff centred on 570 eV, a Γ-centred 2×2 mesh, a dipole correction, and Gaussian smearing of 0.02 eV, extrapolated to zero. Slabs and gases were relaxed in r²SCAN+rVV10. RPBE, rev-vdW-DF2 and HSE06 are single points on the r²SCAN+rVV10 structures and lattice, and of those only rev-vdW-DF2 has dispersion. The cell keeps the untreated lattice, so a modified layer can be strained. Energies have no zero-point, thermal or spin–orbit terms, and none is a barrier. Each slab's energy had a search for lower electronic states, spin-polarised ones included (a lighter one in HSE06). Each gas is the lowest of a few shapes, in each functional's own lowest spin, which needn't be the measured ground state.", "starting_surface": "H₁₆O₆₄Si₃₂, over 163.2 Å². The slab was cut from the bulk crystal, with two sheets of tetrahedra. Its lowest layers are held at the bulk's places, and their cut bonds are capped with H. Its top was annealed with the learned potential PET-MAD-S 1.6, and r²SCAN+rVV10 then chose among several forms.", "search": "Basin hopping with short anneals, on the learned potentials PET-MAD-XS and PET-MAD-S (1.6), which have no spin, tried 7,235 structures, with the added atoms on the surface, in its bonds and beneath it. The lowest structures with other added elements were also tried here, first on a learned potential. The surface's own atoms could move, but none was added or lost beyond the exchange, which fixes only the net composition. A structure didn't count if a molecule had come off (but for a hydride that hydrogen bonds hold), if two like added atoms had bonded, if one lay among the held atoms, or if it stood over 6 Å above the starting top. DFT calculated 8 of them and relaxed 5, with PET-MAD-S choosing the optimiser's steps. The lowest in this cell needn't be the real surface's form, nor one that it can reach.", "known_errors": "This surface's values haven't been checked against measurements. On elemental metals, r²SCAN+rVV10 overbound 14 measured adatoms by a mean 12% of their bonds (0.41 eV), and RPBE erred by 5%. Against nine measured enthalpies of reactions among main-group gases, the bare electronic energies were off by a mean 2% (0.16 eV) in r²SCAN+rVV10, 8% in RPBE, 5% in rev-vdW-DF2 and 2% in HSE06. Against four of tungsten's fluorides, which also lack spin–orbit coupling, r²SCAN+rVV10 overbound by a mean 7% (0.9 eV). Removal energies haven't been checked against measurements, and aren't etch rates. They can jump by several eV between coverages, with how well the hole heals. Of about 1,600 whose remaining atoms another calculation also reached, a fifth were over 10% lower with the rest in its lowest known form. RPBE's removal energies can be far below the others'. In one test each on Si, TiN and HfO₂, relaxing the slabs in RPBE at its own volume raised them by 1, 5 and 19% (up to 0.65 eV), which closed under a fifth of that difference. A second search, twice as hard and from another seed, ended over 0.05 eV a cell above or below the first in 3 of 78 plain overlayers, and in 33 of 76 rebuilt layers. Those 33 differed by a median 3% of the mean reaction energy (0.04 eV), and four by over 10%. On the same structures and one k-point, VASP differed from our DFT code by a mean 0.7% in both 173 reaction energies (0.01 eV) and 100 removal energies (0.03 eV).", "lowest_structure_in_r²SCAN+rVV10": "The added atoms lie on the surface, and break none of its back bonds.", "reaction_energies_eV (negative is downhill)": [{"reaction": "OH(surface) + HCl(g) → Cl(surface) + H₂O(g)", "mean_from_the_starting_surface": {"r²SCAN+rVV10": 0.19, "RPBE": 0.15, "rev-vdW-DF2": 0.17, "HSE06": 0.19}, "methods_on_its_sign": "they agree", "mean_from_4_to_6_in_the_cell": {"r²SCAN+rVV10": 0.2, "RPBE": 0.18, "rev-vdW-DF2": 0.18, "HSE06": 0.2}}, {"reaction": "OH(surface) + 1/2 Cl₂(g) → Cl(surface) + 1/2 O₂(g) + 1/2 H₂(g)", "mean_from_the_starting_surface": {"r²SCAN+rVV10": 1.71, "RPBE": 1.61, "rev-vdW-DF2": 1.74, "HSE06": 1.82}, "methods_on_its_sign": "they agree"}], "the_modified_layer": {"about": "All in r²SCAN+rVV10, as means over each group. For the surface's own atoms, two numbers are the values before and after the modification. Bonds are judged by distance. A back bond joins two of the starting surface's atoms, other than H and terminal groups, and counts as broken once it's 25% longer or another atom has gone into it. ICOHP (more negative for a stronger covalent bond, and not a bond energy) and the bond order ICOBI come from our DFT code's own, still provisional projection, and compare only between bonds of the same elements. Bader's charges are left out where their basins are in doubt. Löwdin's depend on the projection, and show only trends.", "added_atoms": [{"atoms": "6 Cl, bonded to 1 Si", "height_over_those_Å": 1.91, "Bader_charge_e": -0.78, "Löwdin_charge_e": -0.23, "Cl–Si": {"length_Å": 2.027, "ICOHP_eV": -8.18, "ICOBI": 0.9}}], "lowest_and_highest_added_atom_over_the_starting_top_Å": [-0.1, 0.35], "mean_distance_to_the_nearest_like_added_atom_Å": {"Cl": 3.71}, "the_surface's_atoms": [{"atoms": "6 Si, bonded to 1 Cl of the added atoms", "rise_Å": -0.02, "Bader_charge_e": [3.35, 3.3], "change_of_Löwdin_charge_e": -0.16, "back_bonds_an_atom": {"before": 3.0, "kept": 3.0}, "kept_back_bonds": {"to": "O", "length_Å": [1.618, 1.611], "ICOHP_eV": [-8.98, -8.88], "ICOBI": [0.752, 0.76]}}], "broken_back_bonds_in_the_cell": 0}, "levels_eV": {"about": "The edges are the highest filled and lowest empty levels on the mesh, from the vacuum over the top face. The whole slab's are often states of its untreated back. They are a thin slab's, which may be surface states, and aren't the bulk's ionisation energy or electron affinity.", "edges": {"r²SCAN+rVV10": {"before": {"whole_slab": [-8.3, -1.58]}, "after": {"whole_slab": [-8.53, -1.76]}}, "HSE06": {"before": {"whole_slab": [-9.16, -1.4]}, "after": {"whole_slab": [-9.24, -1.51]}}}, "rise_of_the_vacuum_level_over_the_held_atoms'_potential": {"r²SCAN+rVV10": 0.52, "RPBE": 0.51, "rev-vdW-DF2": 0.48, "HSE06": 0.5}}, "other_structures": {"others_that_r²SCAN+rVV10_relaxed_to_within_0.01_to_0.2_eV_a_cell": 3, "some_with_other_sites_or_bonds (which needn't be the next lowest)": [{"r²SCAN+rVV10_energy_above_this_one_eV_a_cell": 1.41, "added_atoms": "6 Cl bonded to 1 Si. Broken bonds of the surface's own: 1."}]}, "structure": {"about": "Relaxed in r²SCAN+rVV10, in Cartesian Å, and without its 54 deepest atoms.", "cell": [[12.857, 0.0, 0.0], [-2.052, 12.692, 0.0], [0.0, 0.0, 28.0]], "added": ["Cl -0.46 5.23 10.68", "Cl 4.94 11.58 10.68", "Cl 5.19 7.93 10.26", "Cl -0.22 1.58 10.26", "Cl 1.24 11.19 10.23", "Cl 8.69 4.84 10.23"], "others": ["H 7.95 8.14 10.59", "H 2.55 1.78 10.59", "O 3.37 2.22 10.35", "O 8.77 8.56 10.35", "O 4.86 3.70 8.85", "O 10.26 10.05 8.85", "O 8.57 0.55 8.85", "O 1.11 6.90 8.85", "Si 3.54 2.77 8.84", "Si 8.94 9.11 8.84", "Si -0.19 5.95 8.82", "Si 5.21 12.30 8.82", "O 2.25 3.64 8.37", "O 7.65 9.98 8.37", "O 11.37 6.81 8.37", "O 5.97 0.47 8.37", "Si 5.08 7.34 8.32", "Si 12.54 0.99 8.32", "Si 1.31 10.53 8.32", "Si 8.77 4.18 8.31", "O 2.24 9.22 8.22", "O 9.69 2.87 8.22", "O -1.48 12.36 8.15", "O 5.97 6.01 8.15", "O 3.57 7.00 7.90", "O 11.02 0.65 7.90", "Si 2.09 7.66 7.82", "Si 9.55 1.31 7.82", "O 7.29 3.79 7.81", "O -0.17 10.13 7.81", "Si 5.81 4.44 7.79", "Si -1.65 10.79 7.79", "O -0.02 4.75 7.75", "O 5.39 11.10 7.75", "O 3.70 1.58 7.74", "O 9.10 7.93 7.74", "O 5.67 8.50 7.38", "O 0.27 2.15 7.38", "O 1.94 11.67 7.37", "O 9.39 5.33 7.37", "Si 1.02 3.59 7.34", "Si 6.42 9.93 7.34", "Si 4.73 0.42 7.34", "Si 10.13 6.76 7.34", "O 8.93 1.13 6.34", "O 1.47 7.48 6.34"]}, "run_times": ["r²SCAN+rVV10 relaxation of the starting surface in our DFT code, with other functionals' single points (112 atoms): 327 s on 16 vCPUs (AMD EPYC).", "r²SCAN+rVV10 relaxations of a gas in our DFT code, with other functionals' single points, 5 runs (2 to 3 atoms): 29 to 800 s each on 8 vCPUs (AMD EPYC).", "r²SCAN+rVV10 relaxations with the treatment undone, in our DFT code (112 atoms): 583 s on 16 vCPUs (AMD EPYC).", "HSE06 single points in our DFT code, from r²SCAN+rVV10's states (112 atoms): 36 s on one H100.", "basin hopping on the learned potentials PET-MAD-XS and PET-MAD-S (1.6), 2 runs (106 atoms): 1,392 to 1,641 s each on 16 vCPUs (AMD EPYC).", "r²SCAN+rVV10 relaxations of a coverage's candidates in our DFT code, with other functionals' single points (106 atoms): 857 s on 16 vCPUs (AMD EPYC).", "relaxations with a learned potential, and not DFT (106 atoms): 1 s on one shared H100.", "a look for atoms to remove, on the learned potential PET-MAD-S (1.6): 1 s on 16 vCPUs (AMD EPYC).", "HSE06 single points in our DFT code, from r²SCAN+rVV10's states (106 atoms): 42 s on one H200."]}